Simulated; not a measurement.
{"formula": "Sc2RhZn3", "space_group": "R-3m", "property": "relaxed structure and formation energy", "method": {"name": "r²SCAN", "program": "dft", "known_error": "On alloys and other crystals with few anions or none in our tests, it missed measured formation enthalpies by 0.05 eV per atom and volumes by 1.5% on average. Its competing phases and elements may have used any of our builds. Put on one zero, their energies agreed within 0.13 meV per atom in nine of ten, but about one magnetic run in fifty ended in another state."}, "notes": ["A learned potential took the relaxation's first steps, and DFT finished it. No distortion of lower symmetry was looked for, except any that an order of spins or orbitals brings, so the crystal may be unstable against one.", "The hull is built from a list of measured and predicted phases of these elements, in the same method. Most of those were relaxed by a learned potential and then loosely by DFT, which in a few left the potential's cell as it was.", "In our tests the cohesive energies of 22 transition metals missed by 0.4 eV per atom on average, and a compound carries its elements' errors in proportion.", "The states at the Fermi level are averaged over about 0.1 eV.", "The formation energy is relative to hcp Sc (ferromagnetic in r²SCAN, unlike the real metal; the moments lower that metal by about 40 meV per Sc atom), fcc Rh and hcp Zn.", "Our list of phases has no other structure of this formula, so none was compared."], "structure": {"cell": {"a": 5.1, "c": 12.97}, "sites": [["Sc", "6c", 0, 0, 0.3747], ["Rh", "3a", 0, 0, 0], ["Zn", "9d", 0.5, 0, 0.5]], "relaxed_in": "r²SCAN", "before_relaxation": {"source": "a calculated one from the Alexandria database", "space_group": "R-3m", "cell": {"a": 5.147, "c": 13.07}, "sites": [["Sc", "6c", 0, 0, 0.3751], ["Rh", "3a", 0, 0, 0], ["Zn", "9d", 0.5, 0, 0.5]]}}, "values": {"formation_energy_eV_per_atom": -0.562, "energy_above_hull_meV_per_atom": 44, "cohesive_energy_eV_per_atom": 3.55, "band_gap_eV": 0.0, "states_at_fermi_level_per_eV_per_atom": 0.7, "unenhanced_sommerfeld_coefficient_mJ_per_K2_per_mol_of_atoms": 1.64, "density_g_per_cm3": 6.63, "volume_Å3_per_atom": 16.23, "magnetic_order": "none", "dimensions_of_bonding": 3, "is_polar": false, "nearest_neighbours_Å": {"Zn–Zn": 2.55, "Rh–Zn": 2.62, "Sc–Rh": 2.99}, "neighbours": {"Sc": "3 Rh at 2.99 Å, 9 Zn (6 at 3.02 and 3 at 3.07 Å) and 4 Sc (3 at 3.13 and 1 at 3.25 Å)", "Rh": "6 Zn at 2.62 Å and 6 Sc at 2.99 Å [icosahedron]", "Zn": "4 Zn at 2.55 Å, 2 Rh at 2.62 Å and 6 Sc (4 at 3.02 and 2 at 3.07 Å) [icosahedron]"}, "lowest_mixture_of_other_formulas": [{"formula": "ScZn2", "space_group": "P6/mmm", "share_of_atoms": 0.5, "formation_energy_eV_per_atom": -0.407, "structure_is_by_analogy": true}, {"formula": "ScRh", "space_group": "Pm-3m", "share_of_atoms": 0.25, "formation_energy_eV_per_atom": -1.075, "structure_is_from": "the Materials Project"}, {"formula": "ScRhZn4", "space_group": "F-43m", "share_of_atoms": 0.25, "formation_energy_eV_per_atom": -0.537, "structure_is_from": "Alexandria"}], "energy_above_that_mixture_meV_per_atom": 44}, "notes_on_the_results": {"notes": ["No lower state came from starting with parallel or opposed spins."]}, "run_times": {"relaxation_and_ground_state": ["The learned potential PET-MAD, first guess at the structure, which DFT may not use (6 atoms): 15 s on 4 vCPUs (AMD EPYC).", "r²SCAN single point, 14 runs: from 7 s (6 atoms, 7×7×7 k-mesh, light settings) to 21 s (12 atoms, 200 k-points, spin-polarised, light settings) on 4 vCPUs (AMD EPYC), summing to 2.8 min.", "r²SCAN single point, 2 runs (12 atoms, spin-polarised, light settings): 11 s (200 k-points) and 13 s (216 k-points) on 16 vCPUs (AMD EPYC).", "r²SCAN relaxation (6 atoms, 432 k-points, 5 steps): 14 s on 4 vCPUs (AMD EPYC).", "r²SCAN single point with band energies (6 atoms, 448 k-points, bands at 247 k-points): 15 s on 4 vCPUs (AMD EPYC).", "Together these used 21 vCPU-minutes."]}}